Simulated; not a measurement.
{"formula": "Rb4Au2SbP", "space_group": "Amm2", "property": "relaxed structure and formation energy", "method": {"name": "r²SCAN+rVV10", "program": "dft"}, "notes": ["A learned potential took the relaxation's first steps, and DFT finished it. No distortion of lower symmetry was looked for, except any that an order of spins or orbitals brings, so the crystal may be unstable against one.", "The values with spin–orbit coupling rest on a further run, with no atom moved. All the others leave it out.", "The hull is built from a list of measured and predicted phases of these elements, in the same method. Most of those were relaxed by a learned potential and then loosely by DFT, which in a few left the potential's cell as it was.", "In our tests the cohesive energies of 22 transition metals missed by 0.4 eV per atom on average, and a compound carries its elements' errors in proportion.", "A label such as Rb1 counts that element's sites, in the structure's order.", "The formation energy is relative to bcc Rb, fcc Au, rhombohedral Sb and black P (measured enthalpies usually start from red P or else from white P, which lies higher).", "Our list of phases has no other structure of this formula, so none was compared.", "The gap in r²SCAN+rVV10 is typically 20 to 30% too narrow, by our tests."], "structure": {"cell": {"a": 6.64, "b": 10.563, "c": 7.681}, "sites": [["Rb", "4d", 0, 0.1638, 0], ["Rb", "4e", 0.5, 0.1742, 0.3189], ["Au", "4c", 0.2724, 0, 0.6826], ["Sb", "2a", 0, 0, 0.4281], ["P", "2b", 0.5, 0, 0.923]], "relaxed_in": "r²SCAN+rVV10", "before_relaxation": {"source": "a calculated one from the Open Quantum Materials Database", "space_group": "Amm2", "cell": {"a": 6.897, "b": 10.76, "c": 7.73}, "sites": [["Rb", "4d", 0, 0.1655, 0], ["Rb", "4e", 0.5, 0.1755, 0.3144], ["Au", "4c", 0.2718, 0, 0.6822], ["Sb", "2a", 0, 0, 0.4308], ["P", "2b", 0.5, 0, 0.9167]]}}, "values": {"formation_energy_eV_per_atom": -0.562, "energy_above_hull_meV_per_atom": 4, "cohesive_energy_eV_per_atom": 2.72, "band_gap_eV": 1.26, "gap_is_direct": true, "least_direct_gap_eV": 1.26, "density_g_per_cm3": 5.48, "volume_Å3_per_atom": 33.67, "magnetic_order": "none", "formation_energy_with_spin_orbit_eV_per_atom": -0.558, "band_gap_with_spin_orbit_eV": 1.18, "least_direct_gap_with_spin_orbit_eV": 1.18, "dimensions_of_bonding": 3, "is_polar": true, "nearest_neighbours_Å": {"Au–P": 2.39, "Au–Sb": 2.66, "Rb–Rb": 3.46, "Rb–P": 3.53}, "neighbours": {"Rb1": "7 Rb (1 at 3.46 and 6 at 3.99 to 4.25 Å), 4 Au (2 at 3.49 and 2 at 4.23 Å), 2 Sb at 3.59 and 3.72 Å and 2 P at 3.79 Å", "Rb2": "2 P at 3.53 and 3.55 Å, 4 Au (2 at 3.67 and 2 at 3.90 Å), 7 Rb at 3.68 to 4.16 Å and 2 Sb at 3.89 Å", "Au": "1 P at 2.39 Å, 1 Sb at 2.66 Å (P–Au–Sb 177°), 1 Au at 3.02 Å and 8 Rb at 3.49 to 4.23 Å [1 more Au at 3.62 Å]", "Sb": "2 Au at 2.66 Å (86° apart) and 8 Rb (2 at 3.59, 2 at 3.72 and 4 at 3.89 Å)", "P": "2 Au at 2.39 Å (79° apart) and 8 Rb (2 at 3.53, 2 at 3.55 and 4 at 3.79 Å)"}, "lowest_mixture_of_other_formulas": [{"formula": "Rb2AuP", "space_group": "Cmcm", "share_of_atoms": 0.5, "formation_energy_eV_per_atom": -0.556, "structure_is_by_analogy": true}, {"formula": "Rb2AuSb", "space_group": "Cmcm", "share_of_atoms": 0.5, "formation_energy_eV_per_atom": -0.575, "structure_is_by_analogy": true}], "energy_above_that_mixture_meV_per_atom": 4}, "notes_on_the_results": {"notes": ["No moments survive from a start with parallel spins.", "The band gap is direct, at Γ."], "on_the_method": {"known_error": "On compounds with a large volume per atom in our tests, it missed measured formation enthalpies by 0.06 eV per atom and volumes by 1.7% on average. Its competing phases and elements may have used any of our builds. Put on one zero, their energies agreed within 0.13 meV per atom in nine of ten, but about one magnetic run in fifty ended in another state."}}, "run_times": {"relaxation_and_ground_state": ["The learned potential PET-MAD, first guess at the structure, which DFT may not use (8 atoms): 17 s on 4 vCPUs (AMD EPYC).", "r²SCAN+rVV10 single point, 3 runs (8 atoms): from 8 s (3×3×3 k-mesh) to 17 s (144 k-points) on 4 vCPUs (AMD EPYC), summing to 38 s.", "r²SCAN+rVV10 relaxation (8 atoms, 36 k-points, 6 steps): 16 s on 4 vCPUs (AMD EPYC).", "r²SCAN+rVV10 single point with band energies, 2 runs (8 atoms, 36 k-points): 8 s (bands at 4 k-points) and 15 s (bands at 53 k-points) on 4 vCPUs (AMD EPYC).", "r²SCAN+rVV10+SOC single point with band energies (8 atoms, 3×3×3 k-mesh, bands at 9 k-points): 9 s on 16 vCPUs (AMD EPYC).", "Together these used 8.7 vCPU-minutes."]}}